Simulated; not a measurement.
{"formula": "CrW2TeO12", "space_group": "P1", "property": "band gap", "method": {"name": "HSE06, without phonons or spin–orbit coupling, but for the values that name the coupling", "program": "dft", "known_error": "We have no test on chromates, and in our tests on 35 oxides of other early transition metals with wide gaps, HSE06 lay 1.0 eV above the measured edge of absorption on average."}, "notes": ["Whether the gap is direct is left open, since the calculated cell is nearly 2 copies of a smaller one, whose bands it folds together.", "The chromate ion also absorbs light below this gap, by an excitation within the ion, so the gap is no edge of absorption.", "The change that spin–orbit coupling makes to the gap is from HSE06 made self-consistent with it."], "structure": {"cell": {"a": 5.054, "b": 5.268, "c": 7.286, "alpha": 92.97, "beta": 89.99, "gamma": 90.06}, "sites": [["Cr", "1a", 0, 0, 0], ["W", "1a", 0.5105, 0.4973, 0.0346], ["W", "1a", 0.9862, 0.9291, 0.4994], ["Te", "1a", 0.4982, 0.4286, 0.5355], ["O", "1a", 0.1021, 0.9455, 0.7916], ["O", "1a", 0.1861, 0.2337, 0.0779], ["O", "1a", 0.1977, 0.6323, 0.4842], ["O", "1a", 0.298, 0.7519, 0.082], ["O", "1a", 0.2959, 0.1294, 0.4818], ["O", "1a", 0.3933, 0.4275, 0.7869], ["O", "1a", 0.5957, 0.4238, 0.2812], ["O", "1a", 0.699, 0.7305, 0.5848], ["O", "1a", 0.7138, 0.1345, 0.976], ["O", "1a", 0.7995, 0.2264, 0.587], ["O", "1a", 0.8072, 0.6492, 0.9833], ["O", "1a", 0.8957, 0.9336, 0.2707]], "relaxed_in": "r²SCAN", "starting_structure": "a calculated one from the Alexandria database"}, "values": {"band_gap_eV": 3.09, "gap_type": null, "least_direct_gap_eV": null, "band_gap_with_spin_orbit_eV": 3.07}, "ground_state": {"method": "r²SCAN", "program": "dft", "energy_above_hull_meV_per_atom": 55, "band_gap_eV": 2.04, "band_gap_with_spin_orbit_eV": 2.02, "magnetic_order": "none"}, "run_times": {"this_property": ["HSE06 single point with band energies, 2 runs (16 atoms): 15 s (24 k-points, bands at 1 k-point) and 37 s (60 k-points, bands at 7 k-points) on 16 vCPUs (AMD EPYC).", "HSE06+SOC single point with band energies (16 atoms, 24 k-points, bands at 1 k-point): 1.8 min on 16 vCPUs (AMD EPYC).", "Together these used 42 vCPU-minutes."]}}